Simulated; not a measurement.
{"layers_of": "Al(CH3)", "formula": "AlCH3", "series": "Only the coverage changes.", "face": "W(110)", "about": "Part of a network of reactions for the thermal atomic layer deposition of W on itself. The slab was cut from the crystal at rev-vdW-DF2's lattice (a = 3.172 Å), and is 6.7 Å thick, with its lowest 50% of atoms held. In rev-vdW-DF2's tests of this slab with Cl, CO and an adatom, a finer k-mesh than the energies' moved an energy of adsorption by up to 0.04 eV (2.1%), a wider cell (where the site was the same) by 0.010 eV (0.5%), and more held layers by 0.02 eV (0.8%), where the percentages are of those energies' mean size.", "method": "Plane-wave PAW DFT in our DFT code. rev-vdW-DF2 made the structures and vibrations, from starts that learned potentials proposed, and r²SCAN+rVV10, optB88-vdW and RPBE are single points on those structures. optB88-vdW is close kin to rev-vdW-DF2, so their agreement shows little. RPBE has no dispersion, so it binds large fragments too weakly, to the slab and to each other. A star marks what is adsorbed. Energies are electronic, with no zero-point energy unless they say so. PET-MAD ran with D3 dispersion. The slab is W64, with its lowest 32 atoms held, in a cell of 1.14 nm² by 25 Å, with a dipole correction. Its k-mesh is 3×3 for structures and 3×3 for energies, which are extrapolated from a Gaussian smearing of 0.2 eV. Each energy had a search for lower electronic states. rev-vdW-DF2's also tested for a magnet, and the other methods have spin only where it found one. Each layer is the lowest that was found with every copy whole and touching the slab, and with no atom of the slab over about 1.8 Å from its site. It has to repeat with the cell, so an order that doesn't fit is missed. Copies may not come within bonding distance, of about 1.25 single bonds, except by metal, Si or B atoms, or as bare P. Nothing here tests a layer against breaking up, or against a compound of the film.", "known_errors": ["Against 9 binding energies of H, O and small molecules on Ru, Rh and Ir, derived from measurements, the mean absolute error was 0.33 eV (29% of the mean size) in rev-vdW-DF2, 0.49 (43%) in r²SCAN+rVV10, 0.33 (29%) in optB88-vdW and 0.29 (25%) in RPBE. In rev-vdW-DF2, all of them were too strong. RPBE's error is mostly that of NH₃ and two alkanes, which it binds too weakly or not at all. In rev-vdW-DF2, 7 differences between them of over 0.2 eV (0.61 on average) were 25% off, and 100% had the right sign. So rev-vdW-DF2 missed our pass mark (0.2 eV and 25%, with differences under 50% off and 85% right in sign). Trends between faces are barely tested. No measured case had a halogen, a precursor or a large ligand, or was on Mo or a compound.", "Against the 7 densest layers seen in vacuum on Ru and Rh, the mean absolute error was 0.10 of a layer (17% of the mean size) in rev-vdW-DF2, 0.14 (23%) in r²SCAN+rVV10, 0.10 (17%) in optB88-vdW and 0.08 (14%) in RPBE. Ours end where one more molecule binds by under 30 kT, partly at assumed temperatures, and Cl's and Br's were 56% and 31% too dense in rev-vdW-DF2, though slow sticking may limit the measured ones. Against 2 measured falls of binding with coverage on Ru, the mean absolute error was 0.18 eV (41% of the mean size) in rev-vdW-DF2, 0.15 (34%) in r²SCAN+rVV10, 0.18 (40%) in optB88-vdW and 0.07 (16%) in RPBE. So rev-vdW-DF2 met our pass mark (20% in the layers, and 0.2 eV and 50% in the falls). No measured case was of a large ligand, or on Mo or a compound.", "For 42 random fragments and faces, a search twice as long from another seed differed by 0.010 eV a copy on average over 216 counts (4% of their mean change with coverage), and 0.24 at worst, where no atom of the slab had moved by over 0.8 Å. Where one had, it was 0.037 eV a copy on average over 69 counts (11% of their mean change with coverage), and 0.23 at worst.", "In 54 random cases with no spin in the narrower cells, VASP's r²SCAN+rVV10 gave the changes in a copy's mean energy with coverage within 0.011 eV of this program's on average (2.4% of their mean size), and 0.05 eV at worst."], "search": "At each count the learned potential PET-MAD began 80 to 112 relaxations, of ordered and random arrangements and of changes to the lowest. Another learned potential also ranked the lowest, with short anneals. DFT relaxed up to 4 of each count, and a lower one may exist.", "reaction": "Al(solid) + CH4(g) → Al(CH3)* + 0.5 H2(g)", "how_to_read": "A further copy's energy is the mean for those added since the row before. Structures have z from the clean slab's highest atom, and leave out H. Distances between copies leave out H. Only the last listed copy vibrates, with everything else still, and it needn't be a typical one.", "clean_face_in_rev-vdW-DF2": {"sides_Å": [[10.99, 0.0], [-3.66, 10.36]], "repeats_of_its_smallest_cell": 16, "work_function_eV": 5.02, "highest_atoms_Å": "W 0.00 0.00 -2.17; W -0.92 2.59 -2.17; W -1.83 5.18 -2.17; W -2.75 7.77 -2.17; W 2.75 0.00 -2.17; W 1.83 2.59 -2.17; W 0.92 5.18 -2.17; W 0.00 7.77 -2.17; W 5.49 0.00 -2.17; W 4.58 2.59 -2.17; W 3.66 5.18 -2.17; W 2.75 7.77 -2.17; W 8.24 0.00 -2.17; W 7.32 2.59 -2.17; W 6.41 5.18 -2.17; W 5.49 7.77 -2.17; W 0.92 1.30 0.00; W 0.00 3.88 0.00; W -0.92 6.47 0.00; W -1.83 9.06 0.00; W 3.66 1.30 0.00; W 2.75 3.88 0.00; W 1.83 6.47 0.00; W 0.92 9.06 0.00; W 6.41 1.29 0.00; W 5.49 3.89 0.00; W 4.58 6.47 0.00; W 3.66 9.06 0.00; W 9.16 1.29 0.00; W 8.24 3.88 0.00; W 7.32 6.47 0.00; W 6.41 9.06 0.00"}, "layers": [{"copies": 1, "per_nm²": 0.9, "each_further_copy_eV": {"rev-vdW-DF2": -0.79, "r²SCAN+rVV10": -0.88, "optB88-vdW": -0.87, "RPBE": -0.53, "range": "0.35 eV, 46% of their mean size (0.09 eV without RPBE)", "signs": "agree"}, "in_rev-vdW-DF2": {"copies_by_their_bonds": {"Al to 4 W": 1}, "bonds_to_the_slab_Å": {"Al–W": "2.65 to 3.00"}, "mean_bader_charge_e": 0.72, "work_function_eV": 4.88, "largest_move_of_a_slab_atom_Å": 0.06, "the_last_copy's_wavenumbers_cm-1": "15 53 66 109 164 231 623 627 633 1157 1392 1394 2936 3017 3020", "structure_Å": "Al 2.74 7.77 2.08; C 2.74 7.78 4.04"}}, {"copies": 4, "per_nm²": 3.5, "each_further_copy_eV": {"rev-vdW-DF2": -1.0, "r²SCAN+rVV10": -1.12, "optB88-vdW": -1.08, "RPBE": -0.61, "range": "0.51 eV, 54% of their mean size (0.12 eV without RPBE)", "signs": "agree"}, "mean_of_all_copies_eV": {"rev-vdW-DF2": -0.95, "r²SCAN+rVV10": -1.06, "optB88-vdW": -1.03, "RPBE": -0.59}, "in_rev-vdW-DF2": {"copies_by_their_bonds": {"Al to 4 W": 4}, "bonds_to_the_slab_Å": {"Al–W": "2.64 to 3.21"}, "to_the_nearest_other_copy_Å": "3.20", "mean_bader_charge_e": 0.75, "work_function_eV": 4.75, "largest_move_of_a_slab_atom_Å": 0.05, "the_last_copy's_wavenumbers_cm-1": "82 136 154 172 190 244 614 628 643 1164 1392 1397 2940 3018 3021", "structure_Å": "Al 5.33 0.11 2.13; C 4.98 0.36 4.05; Al 7.49 2.48 2.13; C 7.84 2.23 4.05; Al 8.99 5.29 2.13; C 8.64 5.55 4.05; Al 0.16 7.66 2.13; C 0.51 7.41 4.05"}}, {"copies": 6, "per_nm²": 5.3, "each_further_copy_eV": {"rev-vdW-DF2": -1.05, "r²SCAN+rVV10": -1.06, "optB88-vdW": -1.16, "RPBE": -0.66, "range": "0.50 eV, 51% of their mean size (0.11 eV without RPBE)", "signs": "agree"}, "mean_of_all_copies_eV": {"rev-vdW-DF2": -0.98, "r²SCAN+rVV10": -1.06, "optB88-vdW": -1.07, "RPBE": -0.61}, "in_rev-vdW-DF2": {"copies_by_their_bonds": {"Al to 4 W": 6}, "bonds_to_the_slab_Å": {"Al–W": "2.58 to 3.17"}, "to_the_nearest_other_copy_Å": "3.11", "contacts_of_bonding_length_between_copies": {"Al–Al": 4}, "mean_bader_charge_e": 0.71, "work_function_eV": 4.73, "largest_move_of_a_slab_atom_Å": 0.1, "the_last_copy's_wavenumbers_cm-1": "63 108 110 116 175 241 615 624 633 1156 1388 1394 2927 3006 3008", "structure_Å": "Al 1.77 2.55 2.11; C 2.03 3.01 4.01; Al 9.22 5.22 2.11; C 8.96 4.76 4.01; Al 1.82 10.29 2.11; C 2.16 10.69 4.01; Al -3.56 10.29 2.14; C -3.46 10.23 4.12; Al -0.10 7.84 2.14; C -0.20 7.90 4.12; Al 5.51 7.84 2.11; C 5.16 7.44 4.01"}}, {"copies": 8, "per_nm²": 7.0, "each_further_copy_eV": {"rev-vdW-DF2": -1.04, "r²SCAN+rVV10": -1.16, "optB88-vdW": -1.12, "RPBE": -0.37, "range": "0.79 eV, 86% of their mean size (0.12 eV without RPBE)", "signs": "agree"}, "mean_of_all_copies_eV": {"rev-vdW-DF2": -1.0, "r²SCAN+rVV10": -1.08, "optB88-vdW": -1.08, "RPBE": -0.55}, "in_rev-vdW-DF2": {"copies_by_their_bonds": {"Al to 4 W": 8}, "bonds_to_the_slab_Å": {"Al–W": "2.65 to 3.16"}, "to_the_nearest_other_copy_Å": "3.19", "mean_bader_charge_e": 0.72, "work_function_eV": 4.79, "largest_move_of_a_slab_atom_Å": 0.07, "the_last_copy's_wavenumbers_cm-1": "93 135 165 175 198 244 604 620 641 1160 1392 1393 2933 3012 3012", "structure_Å": "Al 9.02 5.27 2.14; C 8.67 5.53 4.06; Al 3.80 5.08 2.14; C 4.16 4.82 4.06; Al -3.53 10.26 2.14; C -3.17 10.01 4.06; Al 5.36 7.86 2.14; C 5.00 8.12 4.06; Al 1.70 2.69 2.14; C 1.33 2.94 4.06; Al 7.46 2.49 2.14; C 7.82 2.24 4.06; Al 0.14 7.67 2.14; C 0.50 7.42 4.06; Al 5.36 0.10 2.14; C 5.00 0.35 4.06"}}, {"copies": 10, "per_nm²": 8.8, "each_further_copy_eV": {"rev-vdW-DF2": -0.74, "r²SCAN+rVV10": -1.0, "optB88-vdW": -0.75, "RPBE": 0.15, "range": "1.15 eV, 174% of their mean size (0.26 eV without RPBE)", "signs": "differ, but only by RPBE's"}, "mean_of_all_copies_eV": {"rev-vdW-DF2": -0.95, "r²SCAN+rVV10": -1.07, "optB88-vdW": -1.02, "RPBE": -0.41}, "in_rev-vdW-DF2": {"copies_by_their_bonds": {"Al to 4 W": 8, "Al to 3 W": 2}, "bonds_to_the_slab_Å": {"Al–W": "2.63 to 3.21"}, "to_the_nearest_other_copy_Å": "3.00 to 3.07", "contacts_of_bonding_length_between_copies": {"Al–Al": 13}, "mean_bader_charge_e": 0.69, "work_function_eV": 4.82, "largest_move_of_a_slab_atom_Å": 0.13, "the_last_copy_is_bonded": "Al to 4 W", "the_last_copy's_wavenumbers_cm-1": "127 173 193 206 238 300 603 615 636 1166 1391 1406 2986 3056 3083", "structure_Å": "Al -0.62 10.15 2.16; C 0.11 9.63 3.92; Al -3.66 10.37 2.19; C -3.70 10.31 4.18; Al 8.00 0.02 2.17; C 7.73 0.15 4.13; Al 9.78 2.80 2.16; C 9.05 3.32 3.92; Al 0.82 5.40 2.17; C 0.62 5.61 4.13; Al 4.82 2.57 2.17; C 5.09 2.45 4.13; Al 2.87 7.69 2.12; C 3.21 7.44 4.04; Al 6.29 5.26 2.12; C 5.94 5.51 4.04; Al 1.82 2.58 2.19; C 1.86 2.63 4.18; Al -2.65 7.55 2.17; C -2.45 7.34 4.13"}}, {"copies": 12, "per_nm²": 10.5, "each_further_copy_eV": {"rev-vdW-DF2": 0.3, "r²SCAN+rVV10": 0.06, "optB88-vdW": 0.36, "RPBE": 1.31, "range": "1.25 eV, 246% of their mean size (0.30 eV without RPBE)", "signs": "agree"}, "mean_of_all_copies_eV": {"rev-vdW-DF2": -0.74, "r²SCAN+rVV10": -0.88, "optB88-vdW": -0.79, "RPBE": -0.13}, "in_rev-vdW-DF2": {"copies_by_their_bonds": {"Al to 3 W": 6, "Al to 4 W": 6}, "bonds_to_the_slab_Å": {"Al–W": "2.64 to 3.31"}, "to_the_nearest_other_copy_Å": "2.96 to 3.02", "contacts_of_bonding_length_between_copies": {"Al–Al": 23}, "mean_bader_charge_e": 0.68, "work_function_eV": 4.83, "largest_move_of_a_slab_atom_Å": 0.07, "the_last_copy_is_bonded": "Al to 4 W", "the_last_copy's_wavenumbers_cm-1": "163 213 223 282 357 423 593 594 629 1147 1421 1442 3049 3142 3165", "structure_Å": "Al 2.13 2.36 2.19; C 2.23 2.05 4.14; Al 3.92 5.01 2.18; C 4.14 4.96 4.14; Al 5.75 7.60 2.19; C 6.01 7.52 4.15; Al 0.23 -0.17 2.14; C 0.76 -0.52 3.99; Al -0.22 7.92 2.20; C -0.32 7.92 4.18; Al 5.19 0.23 2.18; C 4.97 0.54 4.11; Al 7.06 2.79 2.17; C 6.62 3.00 4.08; Al -2.08 5.36 2.17; C -2.40 5.53 4.10; Al 2.74 7.79 2.18; C 2.73 7.92 4.16; Al 4.55 10.37 2.17; C 4.69 10.40 4.15; Al -0.92 2.60 2.18; C -1.04 2.56 4.16; Al 0.95 5.14 2.18; C 0.99 4.99 4.16"}}, {"copies": 13, "per_nm²": 11.4, "each_further_copy_eV": {"rev-vdW-DF2": 2.98, "r²SCAN+rVV10": 2.83, "optB88-vdW": 3.19, "RPBE": 4.07, "range": "1.24 eV, 38% of their mean size (0.36 eV without RPBE)", "signs": "agree"}, "mean_of_all_copies_eV": {"rev-vdW-DF2": -0.45, "r²SCAN+rVV10": -0.59, "optB88-vdW": -0.48, "RPBE": 0.2}, "in_rev-vdW-DF2": {"copies_by_their_bonds": {"Al to 3 W": 6, "Al to 4 W": 6, "Al to 4 W; C to 1 W; H to 1 W": 1}, "bonds_to_the_slab_Å": {"Al–W": "2.52 to 3.27", "C–W": "2.45", "H–W": "2.10"}, "to_the_nearest_other_copy_Å": "2.23 to 3.00", "contacts_of_bonding_length_between_copies": {"Al–Al": 24, "Al–C": 1, "Al–H": 1}, "mean_bader_charge_e": 0.61, "work_function_eV": 4.57, "largest_move_of_a_slab_atom_Å": 0.11, "the_last_copy_is_bonded": "Al to 4 W; C to 1 W; H to 1 W", "the_last_copy's_wavenumbers_cm-1": "231 271 291 349 393 460 554 587 767 1217 1334 1398 2237 2896 2962", "structure_Å": "Al 2.20 2.37 2.18; C 2.49 2.43 4.15; Al 3.68 5.22 2.32; C 3.92 5.20 4.37; Al 5.76 7.71 2.17; C 6.08 7.19 4.07; Al -3.23 10.04 2.18; C -3.21 9.91 4.16; Al -0.41 8.07 2.18; C -0.56 8.30 4.14; Al 5.23 0.19 2.16; C 4.85 0.60 4.05; Al 7.58 2.43 2.31; C 7.32 2.55 4.36; Al 9.08 5.36 2.20; C 8.63 5.43 4.15; Al 2.58 7.87 2.15; C 2.58 7.92 4.13; Al 8.35 -0.13 2.17; C 8.23 -0.26 4.15; Al 10.35 2.43 2.18; C 10.37 2.42 4.17; Al 0.89 5.21 2.17; C 0.75 5.29 4.15; Al 6.42 5.20 1.98; C 5.25 3.64 2.47"}}, {"copies": 14, "per_nm²": 12.3, "each_further_copy_eV": {"rev-vdW-DF2": 3.64, "r²SCAN+rVV10": 3.46, "optB88-vdW": 3.77, "RPBE": 4.73, "range": "1.27 eV, 33% of their mean size (0.31 eV without RPBE)", "signs": "agree"}, "mean_of_all_copies_eV": {"rev-vdW-DF2": -0.16, "r²SCAN+rVV10": -0.31, "optB88-vdW": -0.18, "RPBE": 0.52}, "in_rev-vdW-DF2": {"copies_by_their_bonds": {"Al to 4 W": 10, "Al to 3 W": 3, "Al to 2 W": 1}, "bonds_to_the_slab_Å": {"Al–W": "2.53 to 3.31"}, "to_the_nearest_other_copy_Å": "1.99 to 2.82", "contacts_of_bonding_length_between_copies": {"Al–Al": 31, "Al–C": 4}, "mean_bader_charge_e": 0.66, "work_function_eV": 4.2, "largest_move_of_a_slab_atom_Å": 0.15, "the_last_copy_is_bonded": "Al to 4 W", "the_last_copy's_wavenumbers_cm-1": "189 218 261 305 401 538 601 621 692 1173 1429 1474 3090 3170 3266", "structure_Å": "Al 3.42 10.24 2.45; C 3.34 10.06 4.49; Al 1.97 2.47 2.09; C 2.27 0.81 3.95; Al 7.44 2.63 2.11; C 7.97 2.44 3.99; Al -2.65 7.91 2.21; C -2.10 8.17 4.16; Al 3.01 7.28 2.24; C 2.94 7.14 4.29; Al 0.96 5.14 2.15; C 2.60 3.93 3.34; Al -0.90 10.31 2.16; C 0.64 9.06 3.33; Al 8.87 5.26 2.17; C 8.47 5.22 4.14; Al 4.86 2.08 2.21; C 4.86 1.80 4.24; Al 0.08 7.64 2.06; C 0.42 5.97 3.92; Al 5.56 5.11 2.36; C 5.44 4.75 4.36; Al 7.03 10.44 2.13; C 6.64 10.39 4.08; Al -0.74 2.72 2.23; C -0.10 2.97 4.19; Al 5.56 7.92 2.14; C 5.82 7.56 4.07"}}], "denser_layers": "With 16 copies DFT's relaxations left no such layer: a copy rose out of contact with the slab (1 start); two copies came within bonding distance (1 start). Beyond 12 in the cell further copies bind over 3.5 eV more weakly than a lone one in rev-vdW-DF2, so those rows are forced packings. A real layer may saturate well before that.", "unevenness": "In rev-vdW-DF2 these counts lie above patches of a thinner and a denser layer: 4 (0.19 eV a cell). Either the copies gather into islands, or the cell or the search missed a lower arrangement.", "whether_the_methods_agree_on_further_copies": {"margin_eV": 0.05, "on_each_member's_sign": {"agree": 7, "disagree": 1}, "on_each_pair's_order": {"agree": 23, "disagree": 4, "too_close_to_tell": 1}}, "run_times": ["a search for a fragment's layers with the learned potential PET-MAD (144 atoms): 6,072 s on 16 vCPUs (AMD EPYC).", "anneals by molecular dynamics, and relaxations with a learned potential, and not DFT, 9 runs (69 to 144 atoms): 36 to 126 s each on one shared H100.", "relaxations with a learned potential, and not DFT, 9 runs (69 to 144 atoms): 1 to 3 s each on one shared H100.", "rev-vdW-DF2 relaxation of a slab in our DFT code, 33 runs (64 to 144 atoms): 73 to 2,514 s each on 16 vCPUs (AMD EPYC, Intel Xeon).", "rev-vdW-DF2 single point on a slab in our DFT code, with a search for lower electronic states, 10 runs (64 to 134 atoms): 122 to 729 s each on 16 vCPUs (AMD EPYC, Intel Xeon).", "r²SCAN+rVV10 single point on a slab in our DFT code, with a search for lower electronic states, 9 runs (64 to 134 atoms): 151 to 582 s each on 16 vCPUs (AMD EPYC, Intel Xeon).", "optB88-vdW single point on a slab in our DFT code, with a search for lower electronic states, 9 runs (64 to 134 atoms): 45 to 231 s each on 16 vCPUs (AMD EPYC, Intel Xeon).", "RPBE single point on a slab in our DFT code, with a search for lower electronic states, 9 runs (64 to 134 atoms): 29 to 188 s each on 16 vCPUs (AMD EPYC, Intel Xeon).", "rev-vdW-DF2 force constants of an adsorbate by finite differences in our DFT code, 8 runs (69 to 134 atoms): 834 to 3,201 s each on 16 vCPUs (AMD EPYC, Intel Xeon)."]}